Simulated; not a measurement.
{"formula": "Pb3ZrF10", "space_group": "Cmcm", "property": "Bader charges", "method": {"name": "r²SCAN, with Bader's analysis of the density", "program": "our DFT code", "known_error": "In our tests on over 100 crystals, our DFT code's and VASP's mean charges of an element differed by 0.01 e in the median, and by about 0.3 e at most, in perchlorates, where our DFT code's match a calculation with all the electrons."}, "notes": ["A Bader charge is not an oxidation state: in a salt it's usually smaller, and in an alloy it also counts how the atoms share the space.", "Our own script averages the atoms' charges, and gives any maximum of the density on a bond between two like atoms of a non-metal or metalloid to those atoms.", "The values leave out spin–orbit coupling.", "The remaining notes are on the crystal's structure and ground state.", "The gap of a halide in r²SCAN is typically 25 to 35% too narrow, by our tests.", "With spin–orbit coupling a gap in r²SCAN is usually too narrow, so it needn't be nearer the real one than the gap without."], "structure": {"cell": {"a": 10.547, "b": 12.744, "c": 6.013}, "sites": [["Pb", "4c", 0, 0.1115, 0.25], ["Pb", "8g", 0.2151, 0.394, 0.25], ["Zr", "4c", 0, 0.6821, 0.25], ["F", "8e", 0.1363, 0, 0], ["F", "8f", 0, 0.3981, 0.0457], ["F", "8g", 0.167, 0.5899, 0.25], ["F", "16h", 0.121, 0.2256, 0.5394]], "relaxed_in": "r²SCAN", "starting_structure": "a measured one from the Crystallography Open Database"}, "values": {"mean_charges_e": {"Pb": 1.65, "Zr": 2.88, "F": -0.78}, "mean_basin_volumes_Å3": {"Pb": 20.3, "Zr": 9.3, "F": 13.2}}, "ground_state": {"method": "r²SCAN", "program": "our DFT code", "energy_above_hull_meV_per_atom": 0, "magnetic_order": "none"}, "run_times": {"this_property": ["Our DFT code, r²SCAN single point with Bader charges (28 atoms, 90 k-points): 19 s on 16 vCPUs (AMD EPYC)."]}}